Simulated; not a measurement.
{"formula": "Ta2Ru5Rh", "space_group": "Pbam", "property": "Mössbauer parameters", "of": {"nucleus": "99Ru"}, "method": {"name": "r²SCAN", "program": "dft", "known_error": "In our tests its isomer shifts missed 11 measured ones by 0.06 mm/s on average, of a range of 1.9."}, "notes": ["The parameters are for atoms at rest. Velocities are for the γ ray of 89.4 keV. The coupling is eQVzz, for the excited level's tabulated quadrupole moment Q of +231 mb (Stone, IAEA, INDC(NDS)-0833, 2021). A site's number counts its element's sites in the structure's order.", "The isomer shift is against Ru metal, from the density at the nucleus by a straight line that is fitted to the measured shifts of 11 sites. Four of those are complex ions, which we calculated in salts of our own choice. We haven't compared this nucleus's calculated couplings with measured ones.", "Spin–orbit coupling is left out, which can move the gradients at and beside Ta. In our tests it moved some heavy elements' by next to nothing, and Bi's in Bi₂Se₃ by over half."], "structure": {"cell": {"a": 5.473, "b": 10.948, "c": 3.869}, "sites": [["Ta", "4g", 0.2487, 0.374, 0], ["Ru", "2b", 0, 0, 0.5], ["Ru", "4g", 0.2468, 0.1254, 0], ["Ru", "4h", 0.004, 0.7493, 0.5], ["Rh", "2d", 0, 0.5, 0.5]], "relaxed_in": "r²SCAN", "starting_structure": "a calculated one from the Alexandria database"}, "values": {"sites": {"Ru1": {"isomer_shift_mm_per_s": 0.01, "quadrupole_coupling_mm_per_s": -0.17, "Vzz_1e21_V_per_m2": -2.14, "asymmetry": 0.21, "Vzz_axis": "at 70° to its shortest bond (to Ru)"}, "Ru2": {"isomer_shift_mm_per_s": 0.02, "quadrupole_coupling_mm_per_s": -0.05, "Vzz_1e21_V_per_m2": -0.65, "asymmetry": 0.14, "Vzz_axis": "at 41° to its shortest bond (to Ta)"}, "Ru3": {"isomer_shift_mm_per_s": 0.03, "quadrupole_coupling_mm_per_s": 0.06}}, "mean_isomer_shift_mm_per_s": 0.02}, "ground_state": {"method": "r²SCAN", "program": "dft", "energy_above_hull_meV_per_atom": 54, "magnetic_order": "none"}, "notes_on_the_results": {"notes": ["At Ru1, a coarser mesh of k-points changes the quadrupole coupling by 0.02 mm/s.", "At Ru2, a coarser mesh of k-points changes the quadrupole coupling by 0.01 mm/s.", "At Ru3, a coarser mesh of k-points changes the quadrupole coupling by 0.02 mm/s.", "So its gradient, in 10²¹ V/m², isn't given as a value: Vzz = +0.83 along b (along its bonds to Rh and Ru) and η = 0.06.", "By Löwdin's projections, Ru1's d orbitals hold 7.26 electrons, and dxy + dx²−y² − (dxz + dyz)/2 − dz² is −0.04, with z along the axis of Vzz; Ru2's d orbitals hold 7.27 electrons, and dxy + dx²−y² − (dxz + dyz)/2 − dz² is −0.09, with z along the axis of Vzz; Ru3's d orbitals hold 7.26 electrons, and dxy + dx²−y² − (dxz + dyz)/2 − dz² is +0.03, with z along the axis of Vzz. These counts move charge from anions to cations, so they compare only between sites with like neighbours, and to about 0.03 electron. A positive imbalance makes Vzz more positive, but uneven p orbitals, which aren't counted, often outweigh it."]}, "run_times": {"this_property": ["r²SCAN single point with electric field gradients, 2 runs (16 atoms): 20 s (420 k-points) and 49 s (840 k-points) on 16 vCPUs (Intel Xeon).", "r²SCAN single point (16 atoms, 420 k-points): 30 s on 16 vCPUs (Intel Xeon).", "Together these used 26 vCPU-minutes."]}}